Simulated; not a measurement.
{"formula": "LaBi2O4F", "space_group": "P4/mmm", "property": "large polarons", "method": {"name": "r²SCAN, by Fröhlich's model and Feynman's solution of it, from the band masses, the Born charges and the vibrations at Γ", "program": "dft", "known_error": "In our tests on six simple semiconductors and halides, the electrons' coupling lay within 20% of the value that follows from measurements in five (listed by Devreese, arXiv:cond-mat/0004497) and was half of it in CuCl (whose measured phonon we took from memory), and holes, edges of d or f bands and compounds of Pb, Bi or Po weren't tested."}, "notes": ["Spin–orbit coupling is left out. Where an edge is made of the levels of Bi, other than s levels, it can change that carrier's mass severalfold, and the other values change with the mass.", "Masses are in electron masses, at the polar phonons' energy from each band edge, and α is the Fröhlich coupling. The model leaves out short-range forces, which can trap a carrier whatever its α.", "Here k is in the reciprocal vectors of the cell that is given.", "The remaining notes are on the crystal's structure and ground state.", "The gap in r²SCAN is typically 20 to 30% too narrow, by our tests.", "With spin–orbit coupling a gap in r²SCAN is usually too narrow, so it needn't be nearer the real one than the gap without."], "caution": "Some of these results are doubtful; see the notes after them.", "structure": {"cell": {"a": 3.895, "c": 8.767}, "sites": [["La", "1a", 0, 0, 0], ["Bi", "2h", 0.5, 0.5, 0.2995], ["O", "4i", 0, 0.5, 0.1755], ["F", "1b", 0, 0, 0.5]], "relaxed_in": "r²SCAN", "starting_structure": "a calculated one from the Open Quantum Materials Database"}, "values": {"electron_frohlich_coupling": null, "electron_polaron_binding_meV": null, "electron_polaron_mass_m_e": null, "hole_frohlich_coupling": null, "hole_polaron_binding_meV": null, "hole_polaron_mass_m_e": null, "mean_longitudinal_polar_phonon_meV": null}, "ground_state": {"method": "r²SCAN", "program": "dft", "energy_above_hull_meV_per_atom": 89, "magnetic_order": "none"}, "notes_on_the_results": {"notes": ["A vibration at Γ is imaginary, at 107i cm⁻¹, so the crystal would distort. That vibration's kinetic energy is 92% F.", "ε∞ is 4.89. What follows is for the undistorted crystal, and leaves out any vibration that stays imaginary with the long wave's own field. By the others, 1/ε∞ − 1/ε₀, as a mean over directions, is 0.173. The longitudinal polar modes that screen most lie between 15 and 67 meV. One mean stands for them only roughly. Of all this, only ε∞ counts as a value.", "Electrons, at Γ: the conductivity mass is 0.31, and α uses ⟨√m⟩² = 0.31. Summed over the polar modes, α is 1.78, and with a mean phonon of 44 meV the length √(ħ/2mω) is 16.6 Å. The polaron is bound by 81.0 meV, and its mass is 0.43. None of these numbers for the electrons counts as a value, since the crystal would distort.", "Holes, at a point near k = (0.33, 0, 0): the conductivity mass is 1.3, and α uses ⟨√m⟩² = 1.4. Summed over the polar modes, α is 3.69, and with a mean phonon of 46 meV the length √(ħ/2mω) is 7.6 Å. The polaron is bound by 179 meV, and its mass is 3.7. With the band's anisotropy, the coupling is taken to add to the polaron's mass as α = 4.25 would in a round band. By direction and band, the masses run from about 0.81 to 2.8 or more, so one mass stands for them only roughly. None of these numbers for the holes counts as a value, since the crystal would distort.", "With so narrow a calculated gap, ε∞ and a light band's mass can be far off, and the polarons' values with them."]}, "run_times": {"this_property": ["r²SCAN DFPT Γ-point phonons, permittivity and Born charges with their ground state (8 atoms, 100 k-points, further k-points of its own for the field's response): 31 s on 16 vCPUs (Intel Xeon).", "r²SCAN single point with band energies, 3 runs (8 atoms, 64 k-points): from 5 s (bands at 3 k-points) to 9 s (bands at 98 k-points) on 4 vCPUs (Intel Xeon), summing to 22 s.", "Together these used 9.7 vCPU-minutes."]}}